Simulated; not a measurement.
{"formula": "Cs2CrSnCl6", "space_group": "I4/mmm", "property": "magnetocrystalline anisotropy and orbital moments", "method": {"name": "r²SCAN with spin–orbit coupling, by second variation with a local stand-in for r²SCAN's exchange–correlation kernel in the spins' response", "program": "dft", "known_error": "On 20 ferromagnetic metals in our tests, given their measured structures and orders, it had the measured easy direction for 15 and the anisotropy constant within a factor of two for 10, but another order can reverse its sign."}, "notes": ["These values belong to the calculated collinear order, which may well not be the real one, and another order would have others.", "The finest k-mesh has 1,000 points, with 162 empty bands and a smearing of 0.1 eV.", "The remaining notes are on the crystal's structure and ground state.", "r²SCAN+U+rVV10 can choose the wrong magnetic order, or give one to a crystal that really has none.", "With a U, an order of the d orbitals can distort a crystal far more than it really does."], "caution": "Some of these results are doubtful; see the notes after them.", "values": {"anisotropy_constant_MJ_per_m3": null}, "structure": {"cell": {"a": 7.52, "c": 10.358}, "sites": [["Cs", "4d", 0, 0.5, 0.25], ["Cr", "2a", 0, 0, 0], ["Sn", "2b", 0, 0, 0.5], ["Cl", "4e", 0, 0, 0.2311], ["Cl", "8h", 0.24, 0.24, 0]], "relaxed_in": "r²SCAN+U+rVV10 (U = 1 eV on Cr)", "starting_structure": "a calculated one from the Alexandria database"}, "ground_state": {"method": "r²SCAN+U+rVV10", "program": "dft", "energy_above_hull_meV_per_atom": 31, "magnetic_order": "ferromagnetic"}, "notes_on_the_results": {"notes": ["None of the figures below is given as a value, since r²SCAN loses the gap that the crystal has in its ground state.", "Spin–orbit coupling is added to the collinear state by second variation. In r²SCAN the spin moments within atomic spheres are Cr 3.44 μB. This calculation leaves out the U, so its moments and gap differ from the ground state's. The net spin moment gives μ₀M = 0.16 T.", "The spins come out lying in the plane at right angles to c. Along c they cost 0.333 meV per magnetic atom more, so K = −0.182 MJ/m³, to within about 0.004 from the k-points and their smearing.", "Orbital moments within atomic spheres, in second variation, with the spins along c and then along a, and positive where parallel to the atom's spin: Cr −0.004 and −0.023; Sn −0.005 and −0.004 μB.", "The remaining notes are on the crystal's structure and ground state.", "The crystal's relaxation began in space group Fm-3m with 10 atoms in the primitive cell, and didn't keep that symmetry.", "The spins lie 7.4 Å or more apart and hardly couple, so they would be paramagnetic at all but the lowest temperatures.", "The crystal comes out as a metal with its U, which suits insulators: a U favours moments, and an order of charges or orbitals that would open a gap can be missed."]}, "run_times": {"this_property": ["r²SCAN single point with force-theorem magnetic anisotropy, 2 runs (10 atoms, spin-polarised): 92 s (75 k-points) and 1.9 min (5×5×5 k-mesh) on 4 vCPUs (Intel Xeon).", "r²SCAN single point with force-theorem magnetic anisotropy (10 atoms, 5×5×5 k-mesh, 10×10×10 k-mesh for the non-self-consistent bands, spin-polarised): 1.8 min on 16 vCPUs (Intel Xeon).", "pymatgen, Ewald sums of magnetic dipoles: 1 s on 4 vCPUs (AMD EPYC).", "Together these used 43 vCPU-minutes."]}}